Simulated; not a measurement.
{"material": "amorphous SiO₂/largely crystalline HfO₂ with an oxide layer of 75% Y and 25% Sr", "family": "dipole layers between amorphous silica and largely crystalline hafnia", "design": {"dopant": "Sr", "codopant": "Y", "share": 75}, "added_cations_1e14_per_cm2": {"Sr": 1.81, "Y": 5.44}, "method": "Learned potentials made this structure. NEP89 quenched the two films, and PET-MAD relaxed them, and then, with every mass set to 25 u, melted the middle of the stack at 5000 K, held it at 3200 K for 4.5 ps, cooled it to 1400 K in 9 ps and then to 100 K, and relaxed it. r²SCAN at 500 eV (PAW, Γ point, dipole correction) then relaxed it for up to 12 steps, towards 0.12 eV/Å. Atoms tagged 0 stayed where the potentials put them, and those tagged 2 moved as one body. The undoped stacks' and crystalline oxides' values were calculated beforehand in the DFT code, with the same PAW files. A threshold shift is the vacuum step of a blank, which is the same stack with a layer of HfO₂, less this stack's.", "check_against_measurements": "This method missed its check: for six elements, differences between mean shifts were 0.32 V off, where 0.25 was allowed and predicting no change gives 0.44. That supports a large change's direction, and not its size. The other quantities are unchecked. Measured with Sr alone, in other stacks: the most negative of five caps of unknown dose (Kirsch et al., Applied Physics Letters, 2008), whose shifts were 0.25 to 0.6 V in size (Sivasubramani et al., VLSI Symposium 2007). Measured with Y alone, in other stacks: −0.14 V for 0.1 nm of its oxide, and −0.22 V for 0.7 nm (Zheng et al., IEEE Transactions on Electron Devices, 2022).", "limits": "There is no silicon channel, gate metal or fixed charge, and the layer was put at the interface by hand. The potentials have no explicit long-range electrostatics. PET-MAD's energies favour large dipoles more than r²SCAN's do, so it probably exaggerates differences between layers. The slab's free faces can set its gap. The melt's height is fixed by an assumed volume for each oxide, which the added thickness mostly repeats.", "note": "This is one small glass. Its step scatters from glass to glass by 0.6 to 1.2 V, depending on the layer, so only the mean of many is a prediction. A state's shares are as the DFT code divides it among the atoms, and another division would give other shares.", "zero_of_the_shifts": "The blank only adds HfO₂ to HfO₂, which should shift nothing, yet its vacuum step lies 0.26 ± 0.05 V from that of the stack with no layer, for an unknown cause. So the zero of these shifts is unsure by about that much, and those from the blank were mostly more negative than the measured ones.", "threshold_shift_of_all_cells_V": {"mean": -0.587, "standard_error": 0.08, "cells": 128, "mean_from_the_stack_with_no_layer": -0.322}, "r2SCAN": {"vacuum_step_hafnia_less_silica_eV": -0.333, "slab_gap_eV": 4.124, "highest_filled_state_shares": {"Si": 0.0, "O": 0.95, "Hf": 0.04, "Y": 0.01, "Sr": 0.0}, "lowest_empty_state_shares": {"Si": 0.09, "O": 0.6, "Hf": 0.12, "Y": 0.17, "Sr": 0.02}, "threshold_shift_V": -1.972, "largest_force_left_eV_per_angstrom": 0.063, "dopants": {"Sr": {"effective_coordination_number": 6.12, "oxygen_bond_angstrom": 2.561, "share_of_its_oxygens_on_Si": 0.67, "share_of_its_oxygens_on_Hf": 0.5}, "Y": {"effective_coordination_number": 5.79, "oxygen_bond_angstrom": 2.277, "share_of_its_oxygens_on_Si": 0.31, "share_of_its_oxygens_on_Hf": 0.69}}, "Si_O_Si_bridges": 43, "oxygens_on_one_Si": 10, "O_O_bonds": 0}, "structure_from_the_learned_potentials": {"cell_angstrom": [10.5, 10.5, 29.0], "elements": "Si O Si Si Si O O Si O O Si O O O O O Si O Si O O O O Si O Si Si O O O O Si O O O Si Si Si O O O Si Si Si Si O Si O O O O O O Si O O Si O O O O O O O O O Si O O Si O O Hf Hf O O O O Hf O Hf O O O O O O O Hf O O O O Hf Hf O O O Hf Hf O O Hf Hf O O O Hf O O O O O O O Hf Hf O Hf O O O O O O O O Hf O Hf O Hf Hf O O Hf O Hf O Hf O Hf Hf O Y O O Y O O O Y Sr O O Y Y O O O Y Sr O", "tags": "0001010000011000011101010110001101000011101101101010110000110100111010112122212111221112112122221221222122112211222122111122111212112112212211111111111111111111111", "positions_angstrom": [[4.517, 4.554, 6.147], [3.075, 4.313, 6.84], [4.161, 9.939, 6.164], [7.539, 1.206, 13.808], [8.043, 7.101, 6.23], [4.046, 0.555, 10.238], [4.951, 3.144, 5.491], [3.866, 0.668, 8.645], [1.1, 3.578, 8.507], [8.564, 9.489, 8.596], [5.426, 1.963, 6.508], [2.008, 9.712, 15.063], [0.62, 6.104, 11.1], [9.339, 2.092, 8.235], [1.422, 2.11, 6.4], [8.844, 5.83, 5.633], [1.598, 0.598, 6.981], [4.712, 1.598, 12.414], [2.149, 0.592, 14.267], [8.135, 10.437, 13.119], [9.036, 8.365, 6.292], [5.24, 4.075, 11.408], [6.899, 2.22, 7.073], [8.086, 6.747, 12.018], [2.257, 0.732, 8.459], [5.357, 5.699, 11.163], [9.183, 8.394, 9.682], [7.51, 6.721, 7.727], [4.508, 1.939, 7.862], [8.569, 0.456, 6.338], [8.143, 7.44, 10.502], [0.785, 7.556, 10.414], [5.689, 4.797, 7.254], [4.079, 6.55, 11.69], [2.621, 10.382, 5.945], [6.006, 6.187, 8.026], [9.541, 4.578, 6.349], [8.461, 1.982, 6.854], [2.29, 8.097, 10.614], [5.691, 5.998, 9.608], [10.242, 8.778, 10.964], [9.264, 9.726, 7.128], [5.488, 3.01, 12.633], [3.214, 7.906, 11.972], [1.624, 3.633, 6.954], [0.643, 1.288, 14.251], [10.096, 1.703, 15.49], [5.227, 0.574, 5.693], [4.272, 9.234, 12.099], [0.638, 4.596, 6.09], [10.445, 7.545, 8.986], [5.017, 7.252, 7.305], [8.684, 2.079, 14.677], [3.857, 0.337, 11.825], [9.304, 4.631, 7.982], [4.519, 5.859, 5.156], [5.155, 7.275, 5.679], [0.322, 10.137, 7.173], [7.077, 2.53, 12.822], [3.143, 1.695, 14.861], [6.736, 7.377, 5.295], [8.416, 7.704, 13.225], [4.384, 8.617, 5.258], [4.37, 9.854, 7.804], [9.936, 0.452, 16.443], [9.943, 3.726, 10.462], [10.387, 4.745, 11.696], [8.979, 3.137, 5.832], [7.207, 6.124, 15.251], [10.008, 3.449, 8.867], [0.146, 3.164, 15.981], [8.904, 5.316, 12.227], [3.666, 2.943, 22.324], [1.874, 6.614, 19.603], [8.909, 1.532, 21.838], [3.668, 1.57, 23.798], [1.918, 4.061, 22.021], [2.189, 0.003, 18.058], [0.167, 2.946, 22.319], [2.208, 7.908, 17.735], [5.423, 1.292, 19.741], [10.48, 7.737, 15.767], [5.414, 1.532, 21.838], [3.664, 6.83, 23.769], [8.776, 5.551, 17.664], [8.753, 2.763, 18.221], [7.088, 2.714, 20.192], [1.921, 9.317, 22.01], [5.411, 6.515, 19.711], [0.262, 7.955, 20.08], [7.166, 4.391, 23.842], [3.696, 2.664, 20.194], [3.663, 4.388, 23.844], [0.169, 8.2, 22.29], [5.414, 5.539, 23.408], [8.914, 4.058, 22.027], [5.343, 7.922, 18.235], [3.672, 9.626, 23.828], [8.919, 0.276, 23.416], [8.65, 7.126, 16.323], [5.414, 4.058, 22.032], [0.168, 4.391, 23.837], [7.169, 8.197, 22.294], [2.355, 7.629, 15.347], [0.165, 6.83, 23.762], [5.412, 6.786, 21.816], [3.736, 3.729, 16.431], [8.981, 6.686, 19.68], [5.423, 9.315, 22.013], [1.918, 6.79, 21.812], [1.994, 5.243, 18.089], [6.28, 0.836, 14.74], [7.163, 1.572, 23.799], [0.17, 9.628, 23.828], [0.168, 1.572, 23.789], [8.951, 1.49, 19.76], [3.67, 8.198, 22.291], [7.163, 6.831, 23.77], [7.093, 3.952, 18.344], [3.662, 5.452, 19.98], [1.981, 2.644, 18.279], [7.316, 0.232, 19.456], [8.91, 6.787, 21.812], [7.173, 9.627, 23.833], [4.307, 7.683, 15.44], [5.28, 10.497, 17.882], [8.893, 8.136, 18.188], [1.918, 5.539, 23.4], [6.727, 3.594, 16.297], [7.163, 2.944, 22.325], [0.163, 2.671, 20.208], [6.956, 9.114, 18.273], [8.916, 5.538, 23.402], [0.076, 5.486, 19.794], [5.378, 2.656, 18.279], [5.421, 0.276, 23.417], [1.922, 1.534, 21.836], [3.549, 3.974, 18.523], [8.918, 9.316, 22.01], [1.922, 0.276, 23.414], [3.576, 7.966, 20.126], [1.881, 1.265, 19.677], [3.682, 9.246, 18.521], [7.125, 7.992, 20.108], [4.883, 5.523, 15.813], [7.404, 8.717, 16.326], [2.586, 5.694, 15.104], [5.046, 1.965, 16.167], [10.486, 0.258, 19.413], [5.288, 3.85, 14.013], [6.534, 6.242, 12.149], [7.649, 4.178, 14.481], [10.203, 9.248, 13.485], [3.738, 0.134, 20.024], [5.323, 5.25, 18.017], [1.949, 3.702, 14.774], [0.357, 9.371, 17.705], [7.219, 5.45, 19.767], [2.243, 7.811, 13.238], [0.698, 4.109, 12.902], [0.174, 3.952, 18.232], [6.287, 8.76, 14.191], [2.435, 0.405, 12.629]]}, "structure_after_r2SCAN": {"cell_angstrom": [10.5, 10.5, 29.0], "elements": "Si O Si Si Si O O Si O O Si O O O O O Si O Si O O O O Si O Si Si O O O O Si O O O Si Si Si O O O Si Si Si Si O Si O O O O O O Si O O Si O O O O O O O O O Si O O Si O O Hf Hf O O O O Hf O Hf O O O O O O O Hf O O O O Hf Hf O O O Hf Hf O O Hf Hf O O O Hf O O O O O O O Hf Hf O Hf O O O O O O O O Hf O Hf O Hf Hf O O Hf O Hf O Hf O Hf Hf O Y O O Y O O O Y Sr O O Y Y O O O Y Sr O", "tags": "0001010000011000011101010110001101000011101101101010110000110100111010112122212111221112112122221221222122112211222122111122111212112112212211111111111111111111111", "positions_angstrom": [[4.517, 4.554, 6.147], [3.075, 4.313, 6.84], [4.161, 9.939, 6.164], [7.512, 1.413, 13.363], [8.043, 7.101, 6.23], [4.114, 0.588, 10.191], [4.951, 3.144, 5.491], [3.866, 0.668, 8.645], [1.1, 3.578, 8.507], [8.564, 9.489, 8.596], [5.426, 1.963, 6.508], [1.835, 9.913, 14.811], [0.733, 6.09, 10.822], [9.339, 2.092, 8.235], [1.422, 2.11, 6.4], [8.844, 5.83, 5.633], [1.598, 0.598, 6.981], [4.588, 1.727, 12.299], [2.036, 0.796, 14.048], [8.102, 10.649, 12.655], [9.036, 8.365, 6.292], [5.015, 4.17, 11.166], [6.899, 2.22, 7.073], [8.142, 6.795, 11.929], [2.257, 0.732, 8.459], [5.339, 5.767, 11.11], [9.236, 8.378, 9.608], [7.51, 6.721, 7.727], [4.508, 1.939, 7.862], [8.569, 0.456, 6.338], [8.189, 7.432, 10.409], [0.886, 7.569, 10.22], [5.689, 4.797, 7.254], [4.197, 6.731, 11.744], [2.621, 10.382, 5.945], [6.006, 6.187, 8.026], [9.541, 4.578, 6.349], [8.461, 1.982, 6.854], [2.412, 8.088, 10.35], [5.667, 6.133, 9.584], [10.336, 8.754, 10.836], [9.264, 9.726, 7.128], [5.382, 3.127, 12.37], [3.186, 8.022, 11.824], [1.624, 3.633, 6.954], [0.564, 1.52, 13.968], [9.962, 1.989, 15.125], [5.227, 0.574, 5.693], [4.204, 9.358, 12.025], [0.638, 4.596, 6.09], [10.476, 7.582, 8.826], [5.017, 7.252, 7.305], [8.63, 2.338, 14.194], [3.778, 0.445, 11.744], [9.304, 4.631, 7.982], [4.519, 5.859, 5.156], [5.155, 7.275, 5.679], [0.322, 10.137, 7.173], [6.984, 2.708, 12.38], [3.08, 1.847, 14.633], [6.736, 7.377, 5.295], [8.352, 7.86, 13.074], [4.384, 8.617, 5.258], [4.37, 9.854, 7.804], [9.732, 0.748, 16.081], [9.907, 3.749, 10.444], [10.507, 4.816, 11.565], [8.979, 3.137, 5.832], [7.072, 6.352, 14.878], [10.008, 3.449, 8.867], [-0.011, 3.458, 15.591], [9.11, 5.48, 12.216], [3.584, 3.358, 21.806], [1.802, 6.985, 19.111], [8.827, 1.947, 21.321], [3.586, 1.985, 23.281], [1.837, 4.476, 21.504], [2.083, 0.348, 17.595], [0.085, 3.361, 21.802], [2.142, 8.238, 17.267], [5.363, 1.658, 19.258], [10.414, 7.948, 15.347], [5.332, 1.947, 21.32], [3.582, 7.245, 23.252], [8.695, 5.88, 17.222], [8.688, 3.127, 17.752], [7.021, 3.1, 19.697], [1.839, 9.732, 21.492], [5.33, 6.911, 19.21], [0.199, 8.366, 19.514], [7.084, 4.806, 23.325], [3.594, 3.046, 19.693], [3.581, 4.803, 23.326], [0.087, 8.616, 21.772], [5.332, 5.954, 22.89], [8.833, 4.473, 21.51], [5.272, 8.302, 17.723], [3.59, 10.042, 23.31], [8.837, 0.691, 22.898], [8.547, 7.42, 15.835], [5.332, 4.473, 21.514], [0.086, 4.806, 23.319], [7.087, 8.612, 21.777], [2.235, 7.831, 15.071], [0.084, 7.245, 23.244], [5.33, 7.2, 21.298], [3.743, 4.028, 16.008], [8.891, 7.046, 19.184], [5.342, 9.73, 21.495], [1.836, 7.205, 21.294], [1.915, 5.605, 17.592], [6.289, 1.058, 14.342], [7.082, 1.988, 23.282], [0.088, 10.043, 23.31], [0.086, 1.987, 23.272], [8.882, 1.85, 19.266], [3.588, 8.613, 21.774], [7.082, 7.246, 23.253], [7.036, 4.315, 17.899], [3.588, 5.841, 19.488], [1.905, 3.009, 17.742], [7.242, 0.622, 18.921], [8.828, 7.202, 21.295], [7.091, 10.042, 23.316], [4.2, 7.986, 15.021], [5.206, 10.872, 17.353], [8.789, 8.46, 17.679], [1.836, 5.954, 22.883], [6.727, 3.844, 15.896], [7.082, 3.359, 21.807], [0.095, 3.06, 19.693], [6.887, 9.482, 17.762], [8.834, 5.953, 22.885], [0.005, 5.881, 19.33], [5.308, 3.029, 17.836], [5.339, 0.691, 22.899], [1.84, 1.949, 21.319], [3.482, 4.338, 18.058], [8.837, 9.73, 21.493], [1.84, 0.691, 22.896], [3.503, 8.363, 19.615], [1.802, 1.653, 19.172], [3.614, 9.638, 18.017], [7.043, 8.399, 19.593], [4.838, 5.846, 15.366], [7.339, 9.03, 15.827], [2.554, 5.936, 14.726], [5.061, 2.254, 15.756], [10.419, 0.636, 18.958], [5.244, 3.988, 13.727], [6.671, 6.043, 12.025], [7.566, 4.41, 14.072], [10.156, 9.48, 13.235], [3.68, 0.52, 19.511], [5.261, 5.612, 17.549], [1.957, 3.901, 14.614], [0.264, 9.679, 17.319], [7.133, 5.846, 19.305], [2.046, 7.997, 12.929], [0.912, 4.183, 12.675], [0.081, 4.328, 17.785], [6.176, 9.043, 13.807], [2.312, 0.538, 12.414]]}, "run_times": ["melt and quench of 2 cells with the learned potential PET-MAD, 64 runs (163 atoms): 2,223 to 6,086 s each on 4 vCPUs (AMD EPYC, Intel Xeon).", "r²SCAN relaxation, 128 runs (163 atoms): 107 to 1,267 s each on 16 vCPUs (AMD EPYC, Intel Xeon).", "HSE06 single point, 4 runs (163 atoms): 440 to 743 s each on 16 vCPUs (AMD EPYC)."]}